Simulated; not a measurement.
{"formula": "Mg4InGa2", "space_group": "R-3m", "property": "Bader charges", "method": {"name": "r²SCAN, with Bader's analysis of the density", "program": "our DFT code", "known_error": "In our tests on over 100 crystals, our DFT code's and VASP's mean charges of an element differed by 0.01 e in the median, and by about 0.3 e at most, in perchlorates, where our DFT code's match a calculation with all the electrons."}, "notes": ["Sites are numbered by element in the order of the structure's list, and are given only where an element's atoms differ by 0.05 e or more.", "A Bader charge is not an oxidation state: in a salt it's usually smaller, and in an alloy it also counts how the atoms share the space.", "Our own script averages the atoms' charges, and gives any maximum of the density on a bond between two like atoms of a non-metal or metalloid to those atoms.", "Electrons between the atoms, as in an electride, count as an atom's unless the density has a maximum there."], "values": {"mean_charges_e": {"Mg": 1.47, "In": -1.1, "Ga": -2.38}, "charges_of_unlike_sites_e": {"Mg1": 1.44, "Mg2": 1.49}, "mean_basin_volumes_Å3": {"Mg": 8.1, "In": 32.3, "Ga": 42.6}}, "structure": {"cell": {"a": 4.726, "c": 23.271}, "sites": [["Mg", "6c", 0, 0, 0.1301], ["Mg", "6c", 0, 0, 0.3855], ["In", "3a", 0, 0, 0], ["Ga", "6c", 0, 0, 0.2493]], "relaxed_in": "r²SCAN", "starting_structure": "a calculated one from the Alexandria database"}, "ground_state": {"method": "r²SCAN", "program": "our DFT code", "energy_above_hull_meV_per_atom": 79, "magnetic_order": "none"}, "run_times": {"this_property": ["Our DFT code, r²SCAN single point with Bader charges (7 atoms, 784 k-points): 29 s on 4 vCPUs (Intel Xeon)."]}}